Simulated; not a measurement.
{"formula": "NiAu2(CN)8·8H2O", "space_group": "P-1", "property": "relaxed structure and formation energy", "method": {"name": "r²SCAN+rVV10", "program": "dft", "known_error": "On molecular and organic crystals with hydrogen in our tests, none with a Hubbard U, it put 14 formation energies 0.1 eV per atom below their measured enthalpies, and made volumes 5% too small, on average. Its competing phases and elements may have used one too. Put on one zero, their energies agreed within 0.13 meV per atom in nine of ten, but about one magnetic run in fifty ended in another state."}, "notes": ["The values with spin–orbit coupling rest on a further run, with no atom moved and the spins started along c. All the others leave it out.", "The hull is built from a list of measured and predicted phases of these elements, in the same method. Most of those were relaxed by a learned potential and then loosely by DFT, which in a few left the potential's cell as it was.", "In our tests the cohesive energies of 22 transition metals missed by 0.4 eV per atom on average, and a compound carries its elements' errors in proportion.", "The formation energy leaves out zero-point energy, which matters with so much hydrogen.", "A label such as Au1 counts that element's sites, in the structure's order.", "Our list of phases has no other structure of this formula, so none was compared.", "Without a U, the gap in r²SCAN+rVV10 of a compound with moments on an open d shell can be several times too narrow.", "r²SCAN+rVV10 can choose the wrong magnetic order, or give one to a crystal that really has none."], "caution": "Some of these results are doubtful; see the notes after them.", "values": {"formation_energy_eV_per_atom": -0.358, "energy_above_hull_meV_per_atom": 294, "cohesive_energy_eV_per_atom": 4.38, "band_gap_eV": 2.83, "gap_is_direct": true, "least_direct_gap_eV": 2.83, "density_g_per_cm3": 2.67, "volume_Å3_per_atom": 11.66, "magnetic_order": "ferromagnetic", "kind_of_order_is_decided_in_this_method": false, "net_moment_μB_per_formula_unit": 2.0, "formation_energy_with_spin_orbit_eV_per_atom": -0.363, "band_gap_with_spin_orbit_eV": 2.84, "dimensions_of_bonding": 1, "is_polar": false, "nearest_neighbours_Å": {"O–H": 0.97, "C–N": 1.15, "Au–C": 1.99, "Ni–N": 2.02}, "neighbours": {"Ni": "2 N at 2.02 Å and 4 O (2 at 2.05 and 2 at 2.06 Å) [NiN₂O₄ octahedron, angles 87 to 93°]", "Au1 and Au2": "4 C at 1.99 Å [AuC₄ square]", "C1, C2, C3 and C4": "1 N at 1.15 to 1.16 Å and 1 Au at 1.99 Å (N–C–Au 178 to 179°)", "O1 and O2": "2 H at 0.97 to 0.99 Å (103 to 108° apart) and 1 Ni at 2.05 to 2.06 Å", "O3 and O4": "2 H at 0.97 to 0.99 Å (105 to 110° apart)", "N1, N2 and N4": "1 C at 1.15 to 1.16 Å", "N3": "1 C at 1.15 Å and 1 Ni at 2.02 Å (C–N–Ni 174°)", "H1": "1 O at 0.99 Å, facing 1 N at 1.72 Å (O–H···N 180°)", "H2, H5 and H8": "1 O at 0.99 Å, facing 1 O at 1.71 to 1.73 Å (O–H···O 155 to 176°)", "H3 and H7": "1 O at 0.97 Å, facing 1 N at 1.88 to 1.91 Å (O–H···N 160 to 161°)", "H4 and H6": "1 O at 0.98 Å, facing 1 O at 1.80 to 1.81 Å (O–H···O 162 to 173°)"}, "lowest_mixture_of_other_formulas": [{"formula": "NH4CH2O2N", "space_group": "Ibam", "share_of_atoms": 0.639, "formation_energy_eV_per_atom": -0.731, "structure_is_from": "the Materials Project"}, {"formula": "NiCO3", "space_group": "R-3c", "share_of_atoms": 0.116, "formation_energy_eV_per_atom": -1.456, "structure_is_from": "the Materials Project"}, {"formula": "C", "share_of_atoms": 0.093}, {"formula": "C3H6N6", "space_group": "P2_1/c", "share_of_atoms": 0.058, "formation_energy_eV_per_atom": -0.23}, {"formula": "N2", "space_group": "P4_2/mnm", "share_of_atoms": 0.046, "formation_energy_eV_per_atom": -0.047, "structure_is_from": "the Materials Project"}, {"formula": "Au", "share_of_atoms": 0.046}], "energy_above_that_mixture_meV_per_atom": 294}, "measured": ["Measured at 293 K: a = 6.622 Å, b = 8.549 Å, c = 10.012 Å, α = 92.75°, β = 106.00° and γ = 99.63° (Geisheimer et al., Dalton transactions, 2011; COD 7015980). The relaxed volume is 6.2% smaller. In the measured cell, the relaxed fractional coordinates put every atom but H within 0.22 Å of its measured place, and every H within 0.45 Å. A measured place of H is often rough, above all where it was found with X-rays, which hardly see H and put it too near the atom that it is bonded to. One C atom's nearest N in the measured crystal lies at 1.13 Å, and in the relaxed one those two lie 1.16 Å apart. Either the calculation or the measurement may be at fault, since published coordinates are often much less sure than the cell.", "Measured: volume 12.43 Å³/atom (293 K, diffraction)."], "structure": {"cell": {"a": 6.369, "b": 8.307, "c": 10.041, "alpha": 93.4, "beta": 105.9, "gamma": 99.17}, "sites": [["Ni", "1a", 0, 0, 0], ["Au", "1f", 0.5, 0, 0.5], ["Au", "1g", 0, 0.5, 0.5], ["C", "2i", 0.0104, 0.4245, 0.6856], ["C", "2i", 0.0995, 0.7302, 0.5902], ["C", "2i", 0.3162, 0.0037, 0.3047], ["C", "2i", 0.4517, 0.224, 0.5504], ["O", "2i", 0.0144, 0.2491, 0.0331], ["O", "2i", 0.2611, 0.0282, 0.9162], ["O", "2i", 0.3971, 0.445, 0.1645], ["O", "2i", 0.4156, 0.703, 0.0024], ["N", "2i", 0.0218, 0.3827, 0.7944], ["N", "2i", 0.1555, 0.8637, 0.6429], ["N", "2i", 0.2115, 0.0056, 0.1915], ["N", "2i", 0.4265, 0.3544, 0.5809], ["H", "2i", 0.0173, 0.2975, 0.9458], ["H", "2i", 0.1475, 0.3135, 0.1025], ["H", "2i", 0.2271, -0.0043, 0.8168], ["H", "2i", 0.2681, 0.7322, 0.9741], ["H", "2i", 0.3803, 0.126, 0.9416], ["H", "2i", 0.4042, 0.6173, 0.0649], ["H", "2i", 0.4716, 0.4919, 0.2602], ["H", "2i", 0.4981, 0.3896, 0.1272]], "relaxed_in": "r²SCAN+rVV10", "before_relaxation": {"source": "a measured one from the Crystallography Open Database", "space_group": "P-1", "cell": {"a": 6.622, "b": 8.549, "c": 10.012, "alpha": 92.75, "beta": 106, "gamma": 99.63}, "sites": [["Ni", "1a", 0, 0, 0], ["Au", "1f", 0.5, 0, 0.5], ["Au", "1g", 0, 0.5, 0.5], ["C", "2i", 0.0067, 0.4243, 0.6858], ["C", "2i", 0.1079, 0.7208, 0.5935], ["C", "2i", 0.3158, 0.0019, 0.3048], ["C", "2i", 0.4457, 0.2155, 0.5473], ["O", "2i", 0.0192, 0.2426, 0.0342], ["O", "2i", 0.2501, 0.0338, 0.9138], ["O", "2i", 0.3976, 0.4387, 0.1734], ["O", "2i", 0.4194, 0.7056, 0.0046], ["N", "2i", 0.014, 0.3831, 0.7923], ["N", "2i", 0.1702, 0.844, 0.65], ["N", "2i", 0.2132, 0.0049, 0.1954], ["N", "2i", 0.4206, 0.3399, 0.575], ["H", "2i", 0.0099, 0.287, 0.9524], ["H", "2i", 0.1464, 0.286, 0.0975], ["H", "2i", 0.2017, 0.0037, 0.8203], ["H", "2i", 0.2865, 0.7299, 0.9873], ["H", "2i", 0.3151, 0.1383, 0.9288], ["H", "2i", 0.4278, 0.6222, 0.0577], ["H", "2i", 0.4796, 0.5064, 0.249], ["H", "2i", 0.4833, 0.4028, 0.1265]]}}, "notes_on_the_results": {"notes": ["DFT reaches this structure both by itself and after a learned potential has taken the relaxation's first steps. No distortion of lower symmetry was looked for, except any that an order of spins or orbitals brings, so the crystal may be unstable against one.", "Another state ties with parallel spins, which are shown by convention.", "The lowest orders that were compared lie within 1 meV per magnetic atom of each other, so in this method the crystal would order only below about 10 K, if at all, unless other pairs of spins couple more strongly.", "Its volume ends 6% smaller than in the measured structure from which it began. The calculation leaves out thermal and zero-point expansion.", "The strongest bonds, judged by their lengths, form chains and separate AuC₄N₄ and H₂O groups, and the shortest contact between those is O–H at 1.71 Å. Between atoms other than H it is O–O at 2.65 Å.", "The formation energy is relative to ferromagnetic fcc Ni, fcc Au, graphite, O₂ molecules, N₂ molecules and H₂ molecules.", "The magnetic order is undecided, since the lowest states are too close to rank with confidence.", "The gap depends on the order: in r²SCAN+rVV10 and on the same k-points, another state, with opposed spins and no net moment, has a gap that is 0.05 eV wider.", "The band gap is direct, at the zone-boundary point k = (0.5, 0, −0.5). Both edges of the gap belong to the minority spin. Here k is in the reciprocal axes of the conventional cell."]}, "run_times": {"relaxation_and_ground_state": ["The learned potential PET-OMat, first guess at the structure, which DFT may not use (43 atoms): 23 s on 4 vCPUs (AMD EPYC).", "r²SCAN+rVV10 single point, 18 runs: from 6 s (43 atoms, 12 k-points, spin-polarised, light settings) to 24 s (86 atoms, 6 k-points, spin-polarised, light settings) on 16 vCPUs (AMD EPYC), summing to 4.2 min.", "r²SCAN+rVV10 relaxation, 5 runs (spin-polarised): from 23 s (43 atoms, 12 k-points, 7 steps) to 99 s (86 atoms, 48 k-points, 2 steps) on 16 vCPUs (AMD EPYC), summing to 4.5 min.", "r²SCAN+rVV10 single point with band energies, 4 runs (43 atoms, spin-polarised): from 15 s (12 k-points, bands at 16 k-points) to 70 s (96 k-points, bands at 85 k-points) on 16 vCPUs (AMD EPYC), summing to 2.8 min.", "r²SCAN+rVV10+SOC single point with band energies (43 atoms, 12 k-points, bands at 16 k-points): 3.7 min on 16 vCPUs (AMD EPYC).", "Together these used 4.1 vCPU-hours."]}}